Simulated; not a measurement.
{"formula": "Rh2FeSb", "space_group": "I4/mmm", "property": "surface energy and work function", "of": {"face": "(1 0 1)", "termination": "half a plane of Fe, with Rh at 0.88 Å beneath it as cut"}, "method": {"name": "r²SCAN on a slab", "program": "dft", "known_error": "In our r²SCAN tests on four faces of Fe and Ni, work functions were 0.25 to 1.0 eV too low, and Fe's mean surface energy matched measurement; other magnets' are untested."}, "notes": ["The slab was started in the crystal's magnetic order, and no other was tried at the face.", "The surface stress is rough: in our test on one face of a metal, it went from 0.8 to 1.9 N/m with the mesh and the thickness.", "The moments are sizes, for each element's outermost atoms, however deep those lie. Each is within a sphere whose radius is about 0.4 of its atom's shortest bond, so a change in that bond at the face changes the value by that alone.", "The cut leaves half of one plane on each side, and a face that ends in a whole plane can have very different values.", "The cut breaks 23.7 Rh–Fe (2.72 Å), 11.9 Fe–Sb (2.85 Å), 11.9 Rh–Rh (2.85 Å) and 11.9 Rh–Sb (2.72 Å) bonds per nm², for the two new faces together.", "The slab is bare and stoichiometric. A learned potential (PET-OMat) chose its cut and starting positions, from which r²SCAN relaxed it. A reconstruction may have been missed, and no other thickness was tried.", "The values leave out spin–orbit coupling.", "The remaining notes are on the crystal's structure and ground state.", "r²SCAN puts the magnetic metals Cr, Fe and Co too low in energy beside many of their compounds, so one that has been made can seem unstable, most of all where that element is among its competing phases.", "r²SCAN can give a metal moments that are too large, or that the real one lacks, and can choose the wrong order."], "structure": {"cell": {"a": 4.029, "c": 7.327}, "sites": [["Rh", "4d", 0, 0.5, 0.25], ["Fe", "2a", 0, 0, 0], ["Sb", "2b", 0, 0, 0.5]], "relaxed_in": "r²SCAN", "starting_structure": "a calculated one from the Materials Cloud three-dimensional crystals database, as copied in the data set Massive Atomic Diversity", "slab": {"atoms": 24, "thickness_A": 10.6, "surface_cell": {"a": 4.03, "b": 8.36, "gamma": 90.0}}}, "values": {"surface_energy_J_per_m2": 1.47, "work_function_eV": 3.96, "tensile_surface_stress_averaged_over_directions_N_per_m": 0.1, "outer_atoms_move_out_from_slab_middle_A": {"Fe": -0.28}, "moment_within_spheres_of_topmost_atoms_μB": {"Fe": 3.26}, "their_moment_within_spheres_in_the_crystal_μB": {"Fe": 3.21}}, "ground_state": {"method": "r²SCAN", "program": "dft", "energy_above_hull_meV_per_atom": 115, "magnetic_order": "ferromagnetic"}, "notes_on_the_results": {"notes": ["Another cut of this face gives 1.55 J/m², as the mean of its two sides.", "Another cut of this face gives 1.47 J/m²."]}, "run_times": {"this_property": ["The learned potential PET-OMat, first guess at the structure, which DFT may not use (4 atoms): 9 s on 4 vCPUs (AMD EPYC).", "The learned potential PET-OMat, screening and relaxations of candidate slabs, 3 runs (at most 96 atoms): from 28 s (1 face) to 86 s (13 faces) on 16 vCPUs (AMD EPYC), summing to 2.4 min.", "r²SCAN relaxation in a fixed cell (20 atoms, 56 k-points, spin-polarised, cell with vacuum, 5 steps): 40 s on 16 vCPUs (AMD EPYC).", "r²SCAN single point (20 atoms, 120 k-points, spin-polarised, cell with vacuum): 3.5 min on 16 vCPUs (Intel Xeon).", "r²SCAN single point (4 atoms, 3,480 k-points, spin-polarised): 63 s on 4 vCPUs (AMD EPYC 9R45).", "r²SCAN relaxation in a fixed cell, 4 runs (spin-polarised, cell with vacuum): from 52 s (24 atoms, 49 k-points, 5 steps) to 2.5 min (24 atoms, 40 k-points, 6 steps) on 16 vCPUs (AMD EPYC), summing to 5.7 min.", "r²SCAN single point, 7 runs (spin-polarised): from 44 s (8 atoms, 1,862 k-points) to 1.7 min (24 atoms, 100 k-points, cell with vacuum) on 16 vCPUs (AMD EPYC), summing to 7.9 min.", "r²SCAN single point (4 atoms, 3,724 k-points, spin-polarised): 1.9 min on 4 vCPUs (AMD EPYC).", "Together these used 5.6 vCPU-hours.", "These runs were for 5 cuts of its faces together."]}}